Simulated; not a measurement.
{"formula": "LaTiOsO6", "space_group": "P312", "property": "magnetic ordering temperature, exchange couplings and magnons", "method": {"name": "r²SCAN fit to collinear orders' energies, with a classical Monte Carlo", "program": "The DFT code and UppASD 6.0.2", "known_error": "On insulators in our tests, it came within a quarter of the measured ordering temperature for 8 of 17, and was mostly too high."}, "notes": ["The couplings are from the energies of collinear orders, with the relaxed crystal held. 16 runs were made, in cells of up to 36 atoms. The k-meshes have 18 to 48 points.", "The magnons are from linear spin-wave theory without anisotropy.", "The Curie–Weiss temperature is much rougher than an ordering temperature, and can have the wrong sign where couplings compete.", "A coupling's neighbours are the number of such pairs that an atom of its first site has, on average.", "With the same couplings, quantum spins S would have mean-field and Curie–Weiss temperatures (S + 1)/S times as large as these classical ones.", "The values leave out spin–orbit coupling.", "The remaining notes are on the crystal's structure and ground state.", "With spin–orbit coupling a gap in r²SCAN is usually too narrow, so it needn't be nearer the real one than the gap without.", "The magnetic orders were compared without spin–orbit coupling, which is strong on Os, and can change which is lowest.", "r²SCAN can choose the wrong magnetic order, or give one to a crystal that really has none."], "caution": "The crystal's structure or ground state is in some doubt; see the notes after the results.", "values": {"neel_temperature_K": 23, "mean_field_temperature_K": 28, "curie_weiss_temperature_K": -28, "model_keeps_the_order": true, "magnon_bandwidth_meV": 4.9, "fastest_magnon_speed_km_per_s": 3.8, "slowest_magnon_speed_km_per_s": 2.4, "mean_spins_with_what_they_induce_μB": {"Os": 3.0}, "chief_couplings": [{"pair": "Os–Os", "distance_Å": 5.2, "neighbours": 2, "spins": "opposed", "J_meV": -0.86}, {"pair": "Os–Os", "distance_Å": 7.33, "neighbours": 6, "spins": "opposed", "J_meV": -0.93}]}, "structure": {"cell": {"a": 5.171, "c": 5.201}, "sites": [["La", "1a", 0, 0, 0], ["Ti", "1d", "1/3", "2/3", 0.5], ["Os", "1f", "2/3", "1/3", 0.5], ["O", "6l", 0.3708, 0.0005, 0.2918]], "relaxed_in": "r²SCAN", "starting_structure": "a calculated one, made by putting other elements into a structure from the Materials Project or the Crystallography Open Database and relaxing it with the learned potential PET-OMat"}, "ground_state": {"method": "r²SCAN", "program": "dft", "energy_above_hull_meV_per_atom": 14, "magnetic_order": "antiferromagnetic"}, "notes_on_the_results": {"notes": ["They are fitted to E = −Σ J e·e over pairs of unit vectors, so a positive J favours parallel spins. There are 5 couplings, out to 9.0 Å, which take in those of longer bonds. Of the couplings, 3 are too small to tell from none, and taken as none. The fit misses the energies by 0.04 meV per spin, where those energies span 7.3 meV per spin.", "All of one atom's couplings add up to: Os +7.29 meV. In such a sum each counts as positive where it favours this order. In the model, parallel spins lie 7.3 meV per spin above this order, with the structure held.", "In the model this order is stable against every small turn, so no spiral, canting or other order lies lower.", "The remaining notes are on the crystal's structure and ground state.", "The crystal lies 14 meV per atom above another structure of this formula, one from our own calculations in space group P-1.", "Without a U, the gap in r²SCAN of a compound with moments on an open d shell can be several times too narrow."]}, "run_times": {"this_property": ["r²SCAN single point, 6 runs (18 atoms, spin-polarised): from 18 s (48 k-points) to 33 s (36 k-points) on 4 vCPUs (Intel Xeon), summing to 2.7 min.", "r²SCAN single point, 10 runs (36 atoms, spin-polarised): from 6 s to 39 s (both of those: 18 k-points) on 16 vCPUs, summing to 4.1 min.", "UppASD, classical Heisenberg Monte Carlo temperature scan with the model's ground state and spin waves (2 spins and 8 couplings per cell, supercells of some thousands of spins): 23 s on 16 vCPUs (AMD EPYC).", "Together these used 82 vCPU-minutes."]}}